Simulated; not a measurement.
{"formula": "SrMg2Pd2", "space_group": "I4/mmm", "property": "Bader charges", "method": {"name": "r²SCAN, with Bader's analysis of the density", "program": "our DFT code", "known_error": "In our tests on over 100 crystals, our DFT code's and VASP's mean charges of an element differed by 0.01 e in the median, and by about 0.3 e at most, in perchlorates, where our DFT code's match a calculation with all the electrons."}, "notes": ["Sites are numbered by element in the order of the structure's list, and are given only where an element's atoms differ by 0.05 e or more.", "A Bader charge is not an oxidation state: in a salt it's usually smaller, and in an alloy it also counts how the atoms share the space.", "Our own script averages the atoms' charges, and gives any maximum of the density on a bond between two like atoms of a non-metal or metalloid to those atoms.", "Electrons between the atoms, as in an electride, count as an atom's unless the density has a maximum there."], "structure": {"cell": {"a": 4.565, "c": 21.53}, "sites": [["Sr", "4e", 0, 0, 0.134], ["Mg", "4c", 0, 0.5, 0], ["Mg", "4e", 0, 0, 0.3088], ["Pd", "4d", 0, 0.5, 0.25], ["Pd", "4e", 0, 0, 0.4334]], "relaxed_in": "r²SCAN", "starting_structure": "a calculated one from the Alexandria database"}, "values": {"mean_charges_e": {"Sr": 1.36, "Mg": 1.36, "Pd": -2.04}, "charges_of_unlike_sites_e": {"Mg1": 1.31, "Mg2": 1.41, "Pd1": -1.62, "Pd2": -2.46}, "mean_basin_volumes_Å3": {"Sr": 20.6, "Mg": 8.7, "Pd": 37.1}}, "ground_state": {"method": "r²SCAN", "program": "our DFT code", "energy_above_hull_meV_per_atom": 73, "magnetic_order": "none"}, "run_times": {"this_property": ["Our DFT code, r²SCAN single point with Bader charges (10 atoms, 512 k-points): 36 s on 4 vCPUs (Intel Xeon)."]}}